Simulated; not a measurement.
{"formula": "Y3Zn2In3", "space_group": "Cmcm", "property": "Bader charges", "method": {"name": "r²SCAN, with Bader's analysis of the density", "program": "our DFT code", "known_error": "In our tests on over 100 crystals, our DFT code's and VASP's mean charges of an element differed by 0.01 e in the median, and by about 0.3 e at most, in perchlorates, where our DFT code's match a calculation with all the electrons."}, "notes": ["Sites are numbered by element in the order of the structure's list, and are given only where an element's atoms differ by 0.05 e or more.", "A Bader charge is not an oxidation state: in a salt it's usually smaller, and in an alloy it also counts how the atoms share the space.", "Our own script averages the atoms' charges, and gives any maximum of the density on a bond between two like atoms of a non-metal or metalloid to those atoms.", "Electrons between the atoms, as in an electride, count as an atom's unless the density has a maximum there."], "caution": "The crystal's structure or ground state is in some doubt; see the notes after the results.", "values": {"mean_charges_e": {"Y": 1.55, "Zn": -0.73, "In": -1.06}, "charges_of_unlike_sites_e": {"In1": -1.57, "In2": -0.81}, "mean_basin_volumes_Å3": {"Y": 18.3, "Zn": 22.1, "In": 30.6}}, "structure": {"cell": {"a": 4.532, "b": 11.025, "c": 15.282}, "sites": [["Y", "4c", 0, 0.1432, 0.25], ["Y", "8f", 0, 0.4174, 0.1131], ["Zn", "8f", 0, 0.2909, 0.6063], ["In", "4c", 0, 0.854, 0.25], ["In", "8f", 0, 0.1217, 0.0387]], "relaxed_in": "r²SCAN", "starting_structure": "a calculated one from the Alexandria database"}, "ground_state": {"method": "r²SCAN", "program": "our DFT code", "energy_above_hull_meV_per_atom": 43, "magnetic_order": "ferromagnetic"}, "notes_on_the_results": {"notes": ["The remaining notes are on the crystal's structure and ground state.", "DFT often gives a metal weak moments that the real one lacks, so this one's may not be real."]}, "run_times": {"this_property": ["Our DFT code, r²SCAN single point with Bader charges (16 atoms, 300 k-points, spin-polarised): 2.5 min on 16 vCPUs (Intel Xeon)."]}}